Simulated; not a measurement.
{"formula": "BaSr2CrO5", "space_group": "I4/mcm", "property": "lattice thermal conductivity", "of": {"temperature_K": 300}, "method": {"name": "the phonons' Boltzmann equation with three-phonon, four-phonon and isotope scattering but none by spins, and wave-like tunnelling between branches, on forces from r²SCAN+U", "program": "The DFT code, phono3py 4.13 and FourPhonon 1.3, with our own scripts for the force constants", "known_error": "In our test of r²SCAN near 300 K on 7 crystals with such strongly damped phonons, it was typically a factor of 1.4 from the measured value, and mostly too low. None of those was a metal or a magnet, or held hydrogen."}, "notes": ["Ba and Sr are ordered here on sites with like surroundings, over which a real sample may mix them at random. The conductivity is the ordered model's. Scattering by disorder is left out, so the disordered alloy's may be several times lower, above all where it mixes unlike masses.", "The conductivity is a mean over directions, for the perfect lattice as it is at 0 K, whether or not that survives to this temperature.", "The force constants were fitted to the forces in 66 randomly displaced supercells, with Born charges found by perturbation theory with PBEsol+U, on the crystal as relaxed in that, with a U of 2.8 eV on Cr.", "The forces are those of the antiferromagnetic state that was calculated, at 0 K. Heat that the spins carry is left out, and so is their scattering of phonons. That scattering would lower the lattice's part, above all where the spins are disordered. In our test at 300 K, MnF₂, MnO and MnTe, and NiO and Fe₂O₃ with a U, came out at 0.7 to 1.4 times their measured conductivities, but Cr₂O₃ at 3.4 times.", "The strongest bonds set the cubic forces' share, which says little of a loosely held atom.", "The carriers' medians are weighted by the heat that each mode carries, and that of the free path needn't be the product of the other two. These medians follow whichever modes still carry the heat, so more scattering can raise them.", "Branches are counted from the lowest at each wavevector.", "The phonons' mesh has 490 wavevectors, and a listed mode's share of the heat is that of all its equivalent wavevectors together. The modes nearest Γ also stand for the longer waves that the mesh misses, so their shares, and those of the lowest frequencies, depend on the mesh. The four-phonon rates are sampled at random, so the lifetime and share of a mode that is scattered mostly that way can be far off.", "Tunnelling between branches is in the conductivity, and is left out of the shares of the heat and of the medians.", "An element's sites are numbered in the order in which the structure lists them.", "The heat capacity and the diffusivity too are the vibrations' alone.", "Wavevectors q are in the reciprocal axes of the conventional cell.", "The remaining notes are on the crystal's structure and ground state.", "In our tests on oxides, the gap in r²SCAN with a U missed measured ones by 0.5 eV on average, and was about as often too wide as too narrow.", "r²SCAN+U can choose the wrong magnetic order, or give one to a crystal that really has none."], "caution": "Some of these results are doubtful; see the notes after them.", "structure": {"cell": {"a": 7.003, "c": 11.361}, "sites": [["Ba", "4a", 0, 0, 0.25], ["Sr", "8h", 0.1812, 0.6812, 0], ["Cr", "4b", 0, 0.5, 0.25], ["O", "4c", 0, 0, 0], ["O", "16l", 0.1371, 0.6371, 0.3493]], "relaxed_in": "r²SCAN+U (U = 1 eV on Cr)", "starting_structure": "a calculated one from the Alexandria database"}, "values": {"conductivity_W_per_m_K": 1.7, "conductivity_by_axis_W_per_m_K": {"a": 1.8, "b": 1.8, "c": 1.7}, "isotopically_pure_conductivity_W_per_m_K": 1.7, "conductivity_in_100_nm_grains_W_per_m_K": 1.6, "conductivity_by_axis_within_one_100_nm_grain_W_per_m_K": {"a": 1.6, "b": 1.6, "c": 1.5}, "frequency_below_which_heat_is_carried_in_100_nm_grains_cm-1": {"50%": 72, "90%": 329}, "percent_of_heat_by_the_lowest_three_branches_in_100_nm_grains": 50, "lattice_thermal_diffusivity_mm2_per_s": 0.78, "isochoric_heat_capacity_MJ_per_m3_K": 2.25, "heat_carriers": {"median_free_path_nm": 7.0, "median_speed_km_per_s": 2.5, "median_lifetime_ps": 2.7, "percent_of_heat_capacity_that_carries_half_the_heat": 1.1}, "frequency_below_which_heat_is_carried_cm-1": {"50%": 58, "90%": 312}, "percent_of_heat_by_frequency_cm-1": {"0 to 50": 45, "50 to 100": 21, "100 to 150": 11, "150 to 200": 5, "200 to 250": 3, "250 to 300": 4, "300 to 350": 5, "350 to 400": 3, "over 400": 4}, "percent_of_heat_by_branch": {"1": 22, "2": 18, "3": 16, "4": 5, "5": 1, "6": 1, "7 to 54": 37}, "modes_that_carry_the_most_heat": [{"branch": 3, "at": "q = (1/7, 0, 0)", "equivalent_wavevectors": 4, "frequency_cm-1": 36, "speed_km_per_s": 5.1, "lifetime_ps": 10, "percent_of_heat": 5.0}, {"branch": 3, "at": "q = (1/7, 0, 1/5)", "equivalent_wavevectors": 8, "frequency_cm-1": 48, "speed_km_per_s": 4.8, "lifetime_ps": 4.6, "percent_of_heat": 3.3}, {"branch": 1, "at": "q = (1/7, 0, 1/5)", "equivalent_wavevectors": 8, "frequency_cm-1": 26, "speed_km_per_s": 2.8, "lifetime_ps": 14, "percent_of_heat": 3.2}, {"branch": 1, "at": "q = (1/7, 0, 0)", "equivalent_wavevectors": 4, "frequency_cm-1": 19, "speed_km_per_s": 2.8, "lifetime_ps": 21, "percent_of_heat": 3.1}, {"branch": 2, "at": "q = (1/7, 0, 1/5)", "equivalent_wavevectors": 8, "frequency_cm-1": 27, "speed_km_per_s": 3.0, "lifetime_ps": 11, "percent_of_heat": 3.0}, {"branch": 2, "at": "q = (1/7, 0, 0)", "equivalent_wavevectors": 4, "frequency_cm-1": 23, "speed_km_per_s": 3.2, "lifetime_ps": 15, "percent_of_heat": 2.8}, {"branch": 3, "at": "q = (0, 0, 1/5)", "equivalent_wavevectors": 2, "frequency_cm-1": 32, "speed_km_per_s": 5.2, "lifetime_ps": 12, "percent_of_heat": 2.4}, {"branch": 3, "at": "q = (1/7, 1/7, 0)", "equivalent_wavevectors": 4, "frequency_cm-1": 48, "speed_km_per_s": 4.6, "lifetime_ps": 6.3, "percent_of_heat": 2.1}], "heat_capacity_weighted_anharmonic_linewidth_percent_of_frequency": 4.5, "cubic_forces_at_classical_thermal_displacements_percent_of_harmonic": 17, "four_phonon_percent_of_heat_carrying_phonons_scattering": 18, "tunnelling_percent_of_conductivity": 28}, "ground_state": {"method": "r²SCAN+U", "program": "dft", "energy_above_hull_meV_per_atom": 0, "magnetic_order": "antiferromagnetic", "kind_of_order_is_decided_in_this_method": false}, "notes_on_the_results": {"notes": ["The conductivity would be 22% higher without four-phonon scattering, and unchanged in the relaxation-time approximation.", "Our own correction for the longest sound waves, which phono3py's mesh samples poorly, gives 10% of the conductivity.", "The grains' walls are taken to scatter every phonon. The conductivity in grains includes 0.49 W/(m K) of tunnelling, which was calculated again with the walls' scattering added to the modes' widths. The values by axis within one grain include tunnelling.", "Tunnelling isn't calculated again for the mean values without four-phonon scattering and with one isotope of each element, but is held at 0.49 W/(m K).", "By the fitted force constants, the lowest optical mode at Γ is 64 cm⁻¹, moving the atoms mostly along c, with 82% of its kinetic energy on Ba and 18% on Sr; and the lowest mode of the waves that double the cell, at q = (1/2, 1/2, 0), is 61 cm⁻¹, moving the atoms mostly along c, with 61% of its kinetic energy on Ba and 30% on O (28% on O2). A mode can be low because its atoms are heavy, so these shares needn't show which atom is held most loosely.", "At 300 K its phonons are strongly damped. Heat then also shifts their frequencies, which is left out, and can change the value by a third or more.", "A separate calculation of its harmonic spectrum, by frozen waves, found no imaginary mode at its own wavevectors.", "The remaining notes are on the crystal's structure and ground state.", "The magnetic order is undecided, since the lowest states are too close to rank with confidence.", "The gap depends on the order: in r²SCAN+U and on the same k-points, another state, with a net moment of 2.0 μB per formula unit, has a gap that is 0.34 eV narrower."]}, "run_times": {"this_property": ["Drawing of randomly displaced supercells: 2 s on 4 vCPUs (AMD EPYC).", "r²SCAN+U single point, 70 runs (spin-polarised): from 24 s (54 atoms, 12 k-points) to 1.9 min (90 atoms, 12 k-points) on 16 vCPUs (AMD EPYC), summing to 61 min.", "PBEsol+U single point, 5 runs (18 atoms, spin-polarised): from 10 s (32 k-points) to 31 s (144 k-points) on 4 vCPUs (AMD EPYC), summing to 75 s.", "PBEsol+U search for the lowest filling of the orbitals, 2 runs (18 atoms, spin-polarised, light settings): 9 s (16 k-points) and 11 s (2×2×2 k-mesh) on 4 vCPUs (AMD EPYC).", "PBEsol+U relaxation (18 atoms, 32 k-points, spin-polarised, 5 steps): 26 s on 4 vCPUs (AMD EPYC).", "PBEsol+U single point with band energies, 2 runs (18 atoms, 144 k-points, spin-polarised): 15 s (bands at 22 k-points) and 17 s (bands at 42 k-points) on 16 vCPUs (AMD EPYC).", "PBEsol+U DFPT permittivity and Born charges with their ground state (18 atoms, 75 k-points, further k-points of its own for the field's response, spin-polarised): 38 s on 16 vCPUs (AMD EPYC).", "phono3py and FourPhonon, phonon Boltzmann transport with three-phonon scattering and randomly sampled four-phonon processes, after a fit of force constants to given forces (18 atoms, 490 three-phonon q-points): 3.2 min on 16 vCPUs (AMD EPYC).", "Together these used 18 vCPU-hours."]}}